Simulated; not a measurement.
{"formula": "Pt2Cu9Au", "space_group": "P4/mmm", "property": "electric field gradients and quadrupole couplings", "method": {"name": "r²SCAN", "program": "dft", "known_error": "In our tests on 74 crystals, 83 quadrupole couplings of various elements lay typically 10% from the measured ones, and within 25% four times in five, though small ones can be far off."}, "notes": ["Spin–orbit coupling is left out, which can move the gradients at and beside Pt and Au. In our tests it moved some heavy elements' by next to nothing, and Bi's in Bi₂Se₃ by over half."], "caution": "Some of these results are doubtful; see the notes after them.", "values": {"sites": null}, "structure": {"cell": {"a": 3.702, "c": 11.088}, "sites": [["Pt", "2g", 0, 0, 0.3348], ["Cu", "1c", 0.5, 0.5, 0], ["Cu", "2e", 0, 0.5, 0.5], ["Cu", "2h", 0.5, 0.5, 0.3351], ["Cu", "4i", 0, 0.5, 0.1705], ["Au", "1a", 0, 0, 0]], "relaxed_in": "r²SCAN", "starting_structure": "a calculated one from the Alexandria database"}, "ground_state": {"method": "r²SCAN", "program": "dft", "energy_above_hull_meV_per_atom": 0, "magnetic_order": "none"}, "notes_on_the_results": {"notes": ["The gradients are for atoms at rest. Vzz is the tensor's principal value of largest size, in 10²¹ V/m², and η its asymmetry. C_Q is the size of eQVzz/h, for ¹⁹⁷Au, which has spin 3/2 and Q = +547 mb (Stone, IAEA, INDC(NDS)-0833, 2021). A site's number counts its element's sites in the structure's order. None is given as a value, since a gradient at Au didn't settle.", "The gradient at Au didn't settle, since its Vzz of about −0.48 changes by 0.14 on a coarser mesh of k-points.", "Vzz at other sites: Pt under 0.005 in size, Cu1 +1.78, Cu2 +3.14, Cu3 +3.26, Cu4 +2.48. Vzz at Pt is unsure, since it changes much with the k-points.", "At another element's site that isn't called unsure, a coarser mesh of k-points may change the gradient by up to a quarter, or by 0.04 × 10²¹ V/m² where it is small."]}, "run_times": {"this_property": ["r²SCAN single point with electric field gradients (12 atoms, 1,152 k-points, 800 eV cutoff): 49 s on 16 vCPUs (AMD EPYC).", "r²SCAN single point with electric field gradients (12 atoms, 588 k-points, 800 eV cutoff): 96 s on 4 vCPUs (AMD EPYC).", "Together these used 19 vCPU-minutes."]}}